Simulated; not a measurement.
{"formula": "Mg2(PO4)Cl", "space_group": "Pna2_1", "property": "band gap", "method": {"name": "HSE06, without phonons or spin–orbit coupling, but for the values that name the coupling", "program": "dft"}, "notes": ["HSE06's band edges were sought on its k-mesh, at points where the ground state's bands lie at or near their edges, and where its own levels pointed to a narrower gap. So a place that symmetry doesn't fix is usually taken from those bands, and is only rough.", "Coordinates of k are in the reciprocal axes of the conventional cell."], "values": {"band_gap_eV": 6.86, "gap_type": "indirect, but nearly direct", "valence_top_at": "near k = (0.5, 0.5, 0.27)", "conduction_bottom_at": "Γ", "least_direct_gap_eV": 6.89, "least_direct_gap_at": "Γ", "band_gap_with_spin_orbit_eV": 6.86}, "structure": {"cell": {"a": 10.961, "b": 7.913, "c": 4.812}, "sites": [["Mg", "4a", 0.1213, 0.0978, 0], ["Mg", "4a", 0.1276, 0.6644, 0.007], ["P", "4a", 0.167, 0.88, 0.4516], ["O", "4a", 0.0425, 0.8781, 0.2945], ["O", "4a", 0.1521, 0.8808, 0.7679], ["O", "4a", 0.2305, 0.0405, 0.3457], ["O", "4a", 0.2335, 0.7215, 0.3465], ["Cl", "4a", 0.0623, 0.3775, 0.2544]], "relaxed_in": "r²SCAN", "starting_structure": "a calculated one from the Materials Project"}, "ground_state": {"method": "r²SCAN", "program": "dft", "energy_above_hull_meV_per_atom": 3, "band_gap_eV": 6.03, "magnetic_order": "none"}, "notes_on_the_results": {"notes": ["Spin–orbit coupling doesn't change the gap in r²SCAN on this structure, and so is taken not to change HSE06's."], "on_the_method": {"known_error": "In our tests on 19 crystals other than halides to which it gave over 6 eV, HSE06 missed the measured gap, mostly an edge of absorption, by 0.65 eV on average, and was usually too narrow."}}, "run_times": {"this_property": ["HSE06 single point with band energies (32 atoms, 18 k-points, bands at 8 k-points): 63 s on 16 vCPUs (AMD EPYC).", "r²SCAN+SOC single point with band energies (32 atoms, 45 k-points, with a search for the band edges over many further k-points): 3.1 min on 16 vCPUs (AMD EPYC).", "Together these used 66 vCPU-minutes.", "Of these, the runs added for a study of the band edges with spin–orbit coupling (methods run: r²SCAN+SOC) used 49 vCPU-minutes.", "A calculation may also rest on runs that weren't added for it."]}}